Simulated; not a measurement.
{"formula": "Rb2NaAgBr4", "space_group": "Imma", "property": "refractive index and optical absorption", "method": {"name": "r²SCAN+rVV10 by independent particles, moved to HSE06's gap, without excitons, local fields, phonons or spin–orbit coupling", "program": "dft", "known_error": "In our tests on 54 crystals with direct gaps over 1.2 eV, it missed the refractive index measured below the gap by 3% on average, while Abbe numbers were about a quarter too high, and absorption near the edge was often only half the measured."}, "notes": ["The onsets share the error of HSE06's gap. In our tests on 80 compounds of Cu or Ag, HSE06 missed the measured gap by 0.35 eV on average, and was usually too narrow.", "The remaining notes are on the crystal's structure and ground state.", "r²SCAN+rVV10 puts Cu's and Ag's filled d levels too high, so such a compound's gap is typically 1 to 2 eV too narrow, and can close."], "structure": {"cell": {"a": 8.857, "b": 8.957, "c": 12.614}, "sites": [["Rb", "4a", 0, 0, 0], ["Rb", "4c", 0.25, 0.25, 0.25], ["Na", "4d", 0.25, 0.25, 0.75], ["Ag", "4b", 0, 0, 0.5], ["Br", "8h", 0, 0.0263, 0.734], ["Br", "8i", 0.2177, 0.25, 0.5126]], "relaxed_in": "r²SCAN+rVV10", "starting_structure": "a calculated one from the Alexandria database"}, "values": {"refractive_index_at_long_wavelengths": 1.75, "electronic_permittivity": 3.06, "refractive_index_at_589_nm": 1.78, "refractive_index_at_589_nm_by_polarisation": {"along a": 1.77, "along b": 1.79, "along c": 1.78}, "birefringence_at_long_wavelengths": 0.016, "birefringence_at_589_nm": 0.019, "abbe_number": 32, "onset_of_direct_absorption_at_1_per_μm_eV": 4.76, "onset_above_band_gap_eV": 0.81, "onset_of_direct_absorption_at_10_per_μm_eV": 5.63, "direct_absorption_at_589_nm_per_μm": 0, "efficiency_of_an_ideal_solar_cell_0.5_μm_thick_by_direct_absorption_percent": 0.0}, "ground_state": {"method": "r²SCAN+rVV10", "program": "dft", "energy_above_hull_meV_per_atom": 55, "magnetic_order": "none"}, "notes_on_the_results": {"notes": ["Every transition is moved up by 0.87 eV, which makes the least direct gap 4.09 eV, as in HSE06. The band gap in HSE06 is 3.95 eV, and without phonons nothing is absorbed between the two.", "The transition across r²SCAN+rVV10's least direct gap, at Γ, is forbidden or nearly so: its Kane energy 2|p|²/m is under 0.01 eV. The first transition at that point whose mean Kane energy is 1 eV or more lies 0.84 eV higher.", "Direct absorption that is under 1 per μm, but can still matter in a thick piece, begins at the least direct gap of 4.09 eV.", "Some polarisation reaches 1 per μm at 4.68 eV, and at 4.84 eV all of them do, a spread of 0.16 eV. By axis, it is first reached at 4.76 eV along a, 4.68 eV along b and 4.84 eV along c.", "Up to 11 eV, the mean ε₂, smoothed by 0.1 eV, has peaks of 2.9 at 7.1 eV, 4.0 at 8.0 eV, 4.3 at 9.0 eV and 3.7 at 10.1 eV.", "The remaining notes are on the crystal's structure and ground state.", "The crystal's relaxation began in space group C2/c with 16 atoms in the primitive cell, and ended within 0.03 Å of the higher symmetry of space group Imma."]}, "run_times": {"this_property": ["HSE06 single point with band energies (16 atoms, 16 k-points, bands at 3 k-points): 17 s on 16 vCPUs (AMD EPYC).", "r²SCAN+rVV10 single point with independent-particle optics (16 atoms, 48 k-points, 161 bands, k·p interpolation between the k-points): 91 s on 4 vCPUs (Intel Xeon).", "r²SCAN+rVV10 single point with independent-particle optics (16 atoms, 48 k-points, 1 k-point for the optics, 37 empty bands): 45 s on 4 vCPUs (Intel Xeon).", "Together these used 14 vCPU-minutes."]}}